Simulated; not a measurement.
{"film": "IrSi", "face": "IrSi(011)", "precursor": "IrCp(CO)2", "co_reactants": ["SiHCl3", "H2"], "abbreviations": {"CpH": "cyclopentadiene, C5H6", "Cp": "cyclopentadienyl, C5H5"}, "about": "A calculated cycle of thermal atomic layer deposition (ALD), in growth on one face of the film itself, so it says nothing of nucleation on another material. Its values are calculated, and use a measurement only where they say so. The precursor and the process may never have been tried, and volatility wasn't calculated. * marks an adsorbed species, (g) a gas and (s) a solid. Formulas show which atoms are joined, and no multiple bonds.", "caveat": "In rev-vdW-DF2's tests of this slab with Cl, CO and an adatom, a finer k-mesh than the energies' moved an energy of adsorption by up to 0.03 eV (1.6%), and more held layers by 0.07 eV (4.1%), where the percentages are of those energies' mean size.", "series": ["Thermal ALD on IrSi(011) with SiHCl3 and then H2, in which the metal's precursor changes", "Thermal ALD on IrSi(011) from IrCp(CO)2, in which the co-reactant changes", "Thermal ALD from IrCp(CO)2 and SiHCl3 and then H2, in which the film or its face changes"], "conditions": "IrCp(CO)2 at 10 Pa for 2 s, then SiHCl3 at 100 Pa for 10 s, then H2 at 100 Pa for 10 s, each followed by 5 s in vacuum.", "method": {"slab": "The slab was cut from the crystal at rev-vdW-DF2's lattice (a = 5.556, b = 3.295, c = 6.265 Å), and is 7.4 Å thick, with its lowest 50% of atoms held and Si outermost. In rev-vdW-DF2 it had the lowest surface energy, by only 1 to 3%, of 38 endings of 9 low-index faces that aren't polar, each in its smallest cell, at chemical potentials midway between those of the film's equilibria with its two neighbouring solids.", "dft": "Plane-wave PAW DFT in our DFT code. Each adsorbed fragment and each step was calculated alone on a slab about 11 to 14 Å wide. Learned potentials proposed poses and paths, and rev-vdW-DF2 gave the structures and the adsorbates' harmonic vibrations. r²SCAN+rVV10, optB88-vdW and RPBE are single points on those. optB88-vdW is close kin to rev-vdW-DF2, so their agreement shows little. RPBE has no dispersion, and can leave a molecule unbound on those structures, which acts as a false barrier to its landing, so its kinetics means little for bulky precursors.", "network": "The steps were listed by rule: the loss of each ligand, the scissions of small fragments, chosen transfers of H and of ligands, and the ways to volatile products. A step outside that list may be faster. A metal complex or silane that any of our cycles doses is taken only in the pose in which it lands, even where a step makes it on the face. Some have a form that is lower by 0.2 to about 2 eV, so such a step can be far too slow. A larger ligand breaks down only by the one or two routes that a rough search with the learned potential PET-MAD found easiest, and takes H in one order. That choice matters: for one Ru precursor, adding other cycles' carbon fragments cut the growth 7 to 600 times, and the precursor's own deposition thousands of times.", "rates": "Harmonic transition-state theory, on the adsorbates' own modes less a saddle's lowest, with those under 50 cm⁻¹ raised to that, and ideal gases with their full entropy. There's no tunnelling, and equivalent paths count once. Diffusion and a molecule's landing in its adsorbed state are assumed to have no barrier. An atom joins or leaves a solid, with no barrier, as a bare adatom. On a flat face a lone one usually lies well above the solid, so the last ligand may leave more easily at a real step or island. A metal atom can also do so with one of the face's O, as at a kink, and in a further run with one halogen. Either can give etching, which may or may not be real. Where DFT's layers of a compound film's own elements, or of Al or Zn, gather into islands, atoms also pass straight between those and the solids, which can speed etching as well as growth, though a step's values are a lone adatom's. Other atoms first have to leave theirs.", "simulation": "Our own mean-field rate equations, with 15 sites a nm² and nothing fitted to measurements, ran from the clean face for up to 100 cycles. Residues can go on building up for thousands, so even a growth that isn't marked as still changing may later fall, or stop. By-products never return, one with a metal, Si or B but no C or H leaves no faster than its vapour pressure in that functional allows (where it isn't also a reactant, and the calculated solids and 100 Pa of O2 can make it up; RPBE's is often many powers of ten above the others', and can give false etching), and the face keeps its structure. In a cycle, residues stay on top and block the face, and a solid that their chemical potentials favour is only noted. The precursor was also run by itself, on the steps that all its cycles on this face share, and once more with its metal's carbides, nitrides, oxides and phosphides free to grow and one atomic layer of the film within reach. Any carbon of its own can also become graphite, with no barrier, in a third such run, and in no other. In those three its own O, and its N except on a nitride, are crowded as its other fragments are. No other solid has a surface of its own, so the model can miss the growth of an oxide that ends a real window. The cycles ended sooner only where they repeated exactly, or were very slow to integrate. Any others are marked as still changing if their deposit varied by over 5% plus 0.005 atoms a nm² in the last 30, unless they swing. A swing's mean can depend on the time steps. The metal and each calculated compound of the film's two elements can grow, with no barrier to nucleation or to mixing, though a bare metal atom reaches a compound only through its pure solid, and one atomic layer of the earlier film can react in each cycle, or in the whole of a reactant's run by itself. Many windows rest on that depth. Si or B that nothing takes up stays adsorbed, so its dose limits itself by assumption. Bare foreign adatoms that are under 1e-20 a site name no solid, unless the face also holds islands of them, or bare carbon chains. A gas whose solids weren't calculated is assumed to have another halide's vapour pressure: IrCl3 takes IrI3's. In rev-vdW-DF2 at 300 °C, 37 pairs of one metal's like chlorides, bromides and iodides, of which at least one was under 100 Pa, differed by a mean 0.8 powers of ten (6% of the free energy of vaporisation), and Mo's and Rh's fluorides by up to 4.", "crowding": "A fragment's binding weakens as in DFT's layers of it, or of one with the same two or more atoms other than H, and steeply beyond the densest, which a small cell can make too sharp for a large ligand. Any other, and NH3, is raised by the layer's spreading pressure times its van der Waals footprint, and if it's volatile by at most its binding. Any attraction in DFT's layers is left out, unless single atoms gather into islands. A gas with a calculated vapour pressure counts as volatile above 1e-4 Pa, a sharp switch that can itself start or stop the growth. Only this cycle's own layers lend their curves, so another cycle on this face may crowd the same fragment differently. A molecule that may lie on top of the layer takes almost no room, so one that evaporates slowly can pile up past a layer. A metal complex's saddle is raised as its reactants are, and any other by the mean of its two sides. There are no hydrogen bonds between unlike species, so NH3 and H2O are hindered too much. In 5678 of our rev-vdW-DF2 calculations of a fragment or a saddle in a layer of another, made after this rule was chosen, the mean rise was 0.52 eV, and 0.80 eV by this rule, whose mean error was 0.50 eV (77% of the rises' mean size). 40% of those layers were of O, CO, Cl or F, and 75% on pure metals. A full layer can jam, since a step's products need their whole size in it, which can give a false lack of growth. Growth can be very sensitive to those sizes: making one residue 7% smaller cut one cycle's a hundredfold, and giving fragments that differ only in H their own sizes, in place of one, moved some onsets by over 200 K, in several functionals alike. The model also assumes that H crowds only H, that bare metal atoms crowd only each other, that a co-reactant's own O, N, halogen, Si, B, Al or Zn species crowd only each other (but for O beside a halide or oxide precursor), and that all the rest crowd each other. In DFT's layers those groups do crowd each other. The assumption stands in for a real layer's defects and for reactions on top of it, so the groups' amounts can add up to more than a real face holds. One further run has a single group. Where a layer was calculated in two cells, and its lone fragment binds more strongly in the wider one than in the narrower, that gain is left out, as is any smaller repulsion."}, "checks_against_measurements": ["This model missed our pass mark against published processes (70% of each outcome right, and temperatures within 50 K, better than guessing their median and 75% in order). So did an earlier version, whose cases guided its changes. It ran at its own doses, on flat faces, and is fitted to no case, but wasn't built blind to any. Growth counted, self-limited or not, at any temperature that the paper tried, unless one foreign solid stayed favoured. The figures are rev-vdW-DF2's. Its new cases are too few for a pass. Of 6 processes that grew the metal, it grew it in 3, but all of those are just old cases with one more dose. In 6 that grew an oxide or a nitride, it grew no metal, but nothing else either. For 7 precursors, its temperatures of decomposition were a mean 219 K from the published ones (42% of the absolute temperature; +162 K with its sign), or 120 K (23%; +40 K) if their carbon can become graphite, against 85 K for guessing their median. Many of the published ones are only upper bounds, and one is disputed. On the old cases, which are no test of the changes, it grew the metal in 19 of the 24 that did (RPBE in 4, and rev-vdW-DF2 in 2 if every adsorbate crowds every other), and wrongly in 3 of the 11 that didn't. It was off by 78 K (16%; +58 K) in 18 lowest reported temperatures of growth, against 47 K for guessing, and by 267 K (50%; +255 K) in 8 of decomposition, or 126 K (24%; +37 K) with graphite, against 86 K. Temperatures outside 50 to 650 °C count as those ends, and without graphite 9 of the 15 precursors didn't decompose below 650 °C. Most of the processes that grew the metal burn the ligands of Ru, Rh or Ir, and none confirms the model's growth from a chloride, or of a silicide or an aluminide.", "Against the tabulated enthalpies of 26 whole reactions of 12 precursors (halides, carbonyls and RuO₄), for each molecule of precursor, the mean absolute error was 1.57 eV (47% of the mean size) in rev-vdW-DF2, 1.59 (47%) in r²SCAN+rVV10, 1.94 (57%) in optB88-vdW and 1.76 (52%) in RPBE. Every one was too far uphill in every method, so the methods' spread doesn't show this error. VASP repeated three of them in all but RPBE, and was a further 0.05 to 0.36 eV uphill (2% to 13% of the error). In rev-vdW-DF2, 93 differences between them of over 0.3 eV (5.1 on average) were 15% off, and 95% had the right sign. So rev-vdW-DF2 missed our pass mark (0.5 eV and 15%). For 3 that burn two precursors' ligands, the mean absolute error was 5.53 eV (8.9% of the mean size) in rev-vdW-DF2, 4.46 (7.1%) in r²SCAN+rVV10, 5.67 (9.1%) in optB88-vdW and 4.88 (7.8%) in RPBE. So rev-vdW-DF2 missed our pass mark (the same).", "Against 15 barriers of small molecules on Ru, Rh, Ir and NiAl, derived from measurements (three are those of functionals that match molecular beams, one of them RPBE), the mean absolute error was 0.41 eV (46% of the mean size) in rev-vdW-DF2, 0.50 (55%) in r²SCAN+rVV10, 0.35 (39%) in optB88-vdW and 0.16 (18%) in RPBE. On average rev-vdW-DF2 put the 7 from the gas 0.56 eV (77%) too low, the 5 splittings on the surface 0.29 eV (31%) too low and the 3 recombinations 0.28 eV (22%) too high. In rev-vdW-DF2, 29 differences between them of over 0.2 eV (0.87 on average) were 58% off, and 86% had the right sign. So rev-vdW-DF2 missed our pass mark (0.2 eV and 25%, with differences under 50% off and 85% right in sign). RPBE met it. Trends between faces are barely tested. No measured case had a halogen, a precursor or a large ligand, or was on Mo or a silicide.", "Against 9 binding energies of H, O and small molecules on Ru, Rh and Ir, derived from measurements, the mean absolute error was 0.33 eV (29% of the mean size) in rev-vdW-DF2, 0.49 (43%) in r²SCAN+rVV10, 0.33 (29%) in optB88-vdW and 0.29 (25%) in RPBE. In rev-vdW-DF2, all of them were too strong. RPBE's error is mostly that of NH₃ and two alkanes, which it binds too weakly or not at all. In rev-vdW-DF2, 7 differences between them of over 0.2 eV (0.61 on average) were 25% off, and 100% had the right sign. So rev-vdW-DF2 missed our pass mark (0.2 eV and 25%, with differences under 50% off and 85% right in sign). Trends between faces are barely tested. No measured case had a halogen, a precursor or a large ligand, or was on Mo or a compound."], "this_network": {"fragments": 84, "steps": {"with a saddle": 112, "with no saddle on their lowest proposed path": 8, "with an estimated top": 3, "dropped, since a fragment of theirs falls apart by itself": 1}, "layers": 18}, "how_steps_are_given": "Each functional's list is the reaction energy and the barrier (electronic, in eV), and log10 of the rate constant per second at 200, 300 and 400 °C. All are for the bare face, and count from reactants that lie apart, so crowding changes them. A rate is the constant times each reactant's coverage, and a landing's is for one site at its dose's pressure. The bonds and the prefactor are rev-vdW-DF2's, and the prefactor goes with the electronic barrier at 300 °C. The lists of fastest steps rank only scissions, chosen transfers and desorption, and not additions or most other reverse steps, which may be faster.", "cycle": {"simulation": "rev-vdW-DF2's at 275 °C", "outcome": "self-limited growth", "its last cycle's balance for each Ir atom, to two figures, without traces but with side reactions, which an endless supply of gas can make huge": "IrCp(CO)2(g) + 1.3 SiHCl3(g) + 1.6 H2(g) → 0.041 Ir3Si4(s) + 0.014 Ir3Si5(s) + 0.075 Ir4Si5(s) + 0.54 IrSi(s) + CpH(g) + 0.18 SiCl2(g) + 2 CO(g) + 3.6 HCl(g)", "route": "One closed route along that cycle's net flows, for one unit of IrSi. Others run beside it, so its net reaction needn't be the balance.", "net": {"reaction": "IrCp(CO)2(g) + SiHCl3(g) + 3/2 H2(g) → IrSi(s) + CpH(g) + 2 CO(g) + 3 HCl(g)", "electronic energy, and free energy at 200, 300 and 400 °C with each gas at 1 bar, in eV": {"rev-vdW-DF2": [2.06, 0.26, -0.1, -0.46], "r²SCAN+rVV10": [2.2, 0.39, 0.03, -0.33], "optB88-vdW": [2.21, 0.41, 0.04, -0.31], "RPBE": [2.05, 0.24, -0.12, -0.48]}, "agreement": "The functionals disagree on the sign at 300 °C, where they differ by up to 0.16 eV.", "by_other_methods": {"about": "Enthalpy at 298 K, partly from measurement. The gases and the solid's free atoms are in each method, in Gaussians, with rev-vdW-DF2's vibrations. The atoms condense by their elements' measured enthalpies of sublimation (CRC Handbook, 2000), and a compound forms from its elements in rev-vdW-DF2. It has no spin–orbit coupling, whose lowering of a heavy atom would put deposition further downhill. No rate or simulation uses it. Against the tabulated enthalpies of 12 reductions of gaseous halides and oxides by H₂, the mean absolute error was 0.46 eV (20% of the mean size) in ωB97M-V, 0.55 (23%) in ωB97M(2) and 0.35 (15%) in CCSD(T). So ωB97M-V missed our pass mark (0.5 eV and 15%). On the 26 reactions by which the slabs' methods were checked, the mean absolute error was 0.72 eV (21% of the mean size) in ωB97M-V, 0.85 (25%) in ωB97M(2) and 0.32 (9.4%) in CCSD(T). On the 3 that burn ligands, the mean absolute error was 1.68 eV (2.7% of the mean size) in ωB97M-V, 1.68 (2.7%) in ωB97M(2) and 0.32 (2.1%) in CCSD(T) (on the 1 that gave a value). No scored case had Rh or Ir.", "enthalpy_at_25_°C_eV": {"CCSD(T)": 1.74, "ωB97M-V": 1.67, "ωB97M(2)": 2.44}}}, "doses": [{"dose": "IrCp(CO)2", "sum": "IrCp(CO)2(g) + 14/9 Si* → 7/9 IrSi(s) + 2/9 Ir(Cp)* + 7/9 cyclo[CH(Si)CHCHCHCH]* + 2 CO(g)", "steps": [{"step": "IrCp(CO)2(g) → IrCp(CO)2*", "rev-vdW-DF2": [-2.42, 0.0, 3.7, 3.6, 3.6], "r²SCAN+rVV10": [-3.06, 0.0, 3.7, 3.6, 3.6], "optB88-vdW": [-2.03, 0.0, 3.7, 3.6, 3.6], "RPBE": [-0.28, 0.0, -1.1, -1.5, -1.8]}, {"step": "IrCp(CO)2* → Ir(CO)2* + (Cp)*", "rev-vdW-DF2": [-0.82, 0.27, 12.1, 12.6, 13.0], "r²SCAN+rVV10": [-0.71, 0.46, 10.0, 10.9, 11.5], "optB88-vdW": [-1.1, 0.08, 13.0, 13.1, 13.1], "RPBE": [-1.32, 0.03, 13.0, 13.1, 13.1], "bonds_at_the_saddle": "Ir–C 2.60 Å", "log10_prefactor": 15.0}, {"step": "Ir(CO)2* → Ir(CO)* + CO*", "rev-vdW-DF2": [0.51, 1.22, -0.7, 1.5, 3.1], "r²SCAN+rVV10": [1.43, -2.9, -0.3, 1.6], "optB88-vdW": [0.49, 1.14, 0.1, 2.2, 3.7], "RPBE": [0.55, 1.2, -0.5, 1.7, 3.2], "bonds_at_the_saddle": "Ir–C 3.02 Å", "log10_prefactor": 12.3}, {"step": "Ir(CO)* + (Cp)* → IrCp(CO)*", "times": "2/9", "rev-vdW-DF2": [0.11, 0.47, 7.5, 8.4, 9.0], "r²SCAN+rVV10": [0.15, 0.38, 8.5, 9.2, 9.6], "optB88-vdW": [0.21, 0.62, 5.9, 7.0, 7.8], "RPBE": [0.45, 0.65, 5.6, 6.8, 7.6], "bonds_at_the_saddle": "Ir–C 2.47 Å", "log10_prefactor": 12.5}, {"step": "IrCp(CO)* → Ir(Cp)* + CO*", "times": "2/9", "note": "Its lowest proposed path had no saddle. Any further barrier is the height of a pose on that path over the lowest one.", "rev-vdW-DF2": [-0.46, 0.0, 13.0, 13.1, 13.1], "r²SCAN+rVV10": [-0.66, 0.0, 13.0, 13.1, 13.1], "optB88-vdW": [-0.45, 0.0, 13.0, 13.1, 13.1], "RPBE": [-1.1, 0.0, 13.0, 13.1, 13.1], "log10_prefactor": 13.1}, {"step": "Ir(CO)* → Ir* + CO*", "times": "7/9", "rev-vdW-DF2": [0.98, 1.49, -3.3, -0.5, 1.4], "r²SCAN+rVV10": [1.12, 1.62, -4.6, -1.7, 0.4], "optB88-vdW": [0.94, 1.48, -3.2, -0.4, 1.5], "RPBE": [1.11, 1.63, -4.8, -1.8, 0.3], "bonds_at_the_saddle": "Ir–C 2.64 Å", "log10_prefactor": 12.5}, {"step": "CO* → CO(g)", "times": "2", "rev-vdW-DF2": [1.51, 1.51, 0.9, 3.5, 5.4], "r²SCAN+rVV10": [1.62, 1.62, -0.3, 2.5, 4.5], "optB88-vdW": [1.44, 1.44, 1.6, 4.1, 5.9], "RPBE": [1.07, 1.07, 5.5, 7.3, 8.6], "log10_prefactor": 16.8}, {"step": "Ir* → Ir(s)", "times": "7/9", "reaction_energy_eV": {"rev-vdW-DF2": -1.2, "r²SCAN+rVV10": -1.33, "optB88-vdW": -1.1, "RPBE": -1.08}}, {"step": "(Cp)* + Si* → cyclo[CH(Si)CHCHCHCH]*", "times": "7/9", "rev-vdW-DF2": [-0.07, 0.4, 8.9, 9.6, 10.1], "r²SCAN+rVV10": [0.02, 0.51, 7.7, 8.6, 9.3], "optB88-vdW": [-0.13, 0.48, 8.0, 8.9, 9.5], "RPBE": [-0.03, 0.61, 6.7, 7.8, 8.5], "bonds_at_the_saddle": "Si–C 2.67 Å", "log10_prefactor": 13.1}, {"step": "3/5 Ir(s) + Si* → 1/5 Ir3Si5(s)", "times": "1.296", "reaction_energy_eV": {"rev-vdW-DF2": -0.43, "r²SCAN+rVV10": -0.56, "optB88-vdW": -0.44, "RPBE": -0.45}}, {"step": "4/5 Ir3Si5(s) → 3/5 Ir4Si5(s) + Si*", "times": "0.3241", "reaction_energy_eV": {"rev-vdW-DF2": -0.17, "r²SCAN+rVV10": -0.09, "optB88-vdW": -0.18, "RPBE": -0.17}}, {"step": "Ir4Si5(s) → 4 IrSi(s) + Si*", "times": "0.1944", "reaction_energy_eV": {"rev-vdW-DF2": -0.02, "r²SCAN+rVV10": 0.09, "optB88-vdW": 0.02, "RPBE": 0.01}}]}, {"dose": "SiHCl3", "sum": "2/9 Ir(Cp)* + 7/9 cyclo[CH(Si)CHCHCHCH]* + SiHCl3(g) → 1/18 Ir4Si5(s) + CpH(g) + 3/2 SiCl2*", "steps": [{"step": "Ir(Cp)* → Ir(cyclo[CCHCHCHCH])* + H*", "times": "2/9", "rev-vdW-DF2": [0.48, 1.57, -3.1, -0.4, 1.5], "r²SCAN+rVV10": [0.53, 1.74, -5.0, -2.0, 0.1], "optB88-vdW": [0.52, 1.59, -3.3, -0.6, 1.3], "RPBE": [0.98, 1.93, -7.0, -3.6, -1.3], "bonds_at_the_saddle": "C–H 1.49 Å", "log10_prefactor": 13.4}, {"step": "Ir(cyclo[CCHCHCHCH])* → Ir* + cyclo[CCHCHCHCH]*", "times": "2/9", "rev-vdW-DF2": [1.16, 1.57, -3.7, -0.8, 1.2], "r²SCAN+rVV10": [1.21, 1.79, -6.0, -2.7, -0.4], "optB88-vdW": [1.08, 1.45, -2.4, 0.3, 2.1], "RPBE": [1.18, 1.66, -4.6, -1.5, 0.6], "bonds_at_the_saddle": "Ir–C 2.97 Å", "log10_prefactor": 13.1}, {"step": "SiHCl3(g) → SiHCl3*", "rev-vdW-DF2": [-0.47, 0.0, 4.8, 4.8, 4.8], "r²SCAN+rVV10": [-0.54, 0.0, 4.8, 4.8, 4.8], "optB88-vdW": [-0.55, 0.0, 4.8, 4.8, 4.8], "RPBE": [0.25, 0.25, -1.2, -0.5, 0.0]}, {"step": "SiHCl3* → SiCl3* + H*", "rev-vdW-DF2": [-1.4, 0.04, 11.7, 11.7, 11.8], "r²SCAN+rVV10": [-1.67, 0.02, 11.9, 11.9, 11.9], "optB88-vdW": [-1.21, 0.09, 11.2, 11.3, 11.4], "RPBE": [-1.03, 0.15, 10.5, 10.8, 11.0], "bonds_at_the_saddle": "Si–H 1.56 Å", "log10_prefactor": 12.1}, {"step": "cyclo[CCHCHCHCH]* + H* → (Cp)*", "times": "2/9", "rev-vdW-DF2": [-0.3, 0.68, 6.0, 7.2, 8.0], "r²SCAN+rVV10": [-0.12, 1.02, 2.4, 4.3, 5.6], "optB88-vdW": [-0.42, 0.59, 7.0, 8.0, 8.8], "RPBE": [-0.39, 0.72, 5.5, 6.8, 7.8], "bonds_at_the_saddle": "C–H 1.54 Å", "log10_prefactor": 13.2}, {"step": "SiCl3* → SiCl2* + Cl*", "rev-vdW-DF2": [-0.67, 0.02, 12.5, 12.5, 12.6], "r²SCAN+rVV10": [-0.78, 0.03, 12.4, 12.4, 12.5], "optB88-vdW": [-0.65, 0.02, 12.5, 12.5, 12.5], "RPBE": [-0.75, 0.05, 12.1, 12.2, 12.3], "bonds_at_the_saddle": "Cl–Si 2.49 Å", "log10_prefactor": 12.7}, {"step": "Ir* → Ir(s)", "times": "2/9", "values": "as above"}, {"step": "cyclo[CH(Si)CHCHCHCH]* + Cl* → cyclo[CH(SiCl)CHCHCHCH]*", "times": "7/9", "rev-vdW-DF2": [-0.12, 6.3, 7.5, 8.3], "r²SCAN+rVV10": [-0.27, 0.56, 6.9, 8.0, 8.8], "optB88-vdW": [0.04, 0.73, 5.2, 6.6, 7.5], "RPBE": [0.32, 0.79, 4.6, 6.0, 7.1], "bonds_at_the_saddle": "Cl–Si 2.30 Å", "log10_prefactor": 13.0}, {"step": "cyclo[CH(SiCl)CHCHCHCH]* → (Cp)* + SiCl*", "times": "7/9", "rev-vdW-DF2": [0.4, 0.79, 5.3, 6.7, 7.7], "r²SCAN+rVV10": [0.49, 0.9, 4.1, 5.7, 6.9], "optB88-vdW": [0.29, 0.7, 6.3, 7.5, 8.4], "RPBE": [-0.15, 0.59, 7.4, 8.4, 9.2], "bonds_at_the_saddle": "Si–C 2.46 Å", "log10_prefactor": 13.6}, {"step": "(Cp)* + H* → CpH*", "rev-vdW-DF2": [-0.41, 0.57, 7.0, 8.1, 8.8], "r²SCAN+rVV10": [-0.36, 0.68, 5.9, 7.1, 8.0], "optB88-vdW": [-0.42, 0.64, 6.4, 7.5, 8.3], "RPBE": [-0.34, 0.73, 5.4, 6.7, 7.6], "bonds_at_the_saddle": "C–H 1.60 Å", "log10_prefactor": 13.1}, {"step": "CpH* → CpH(g)", "rev-vdW-DF2": [1.88, 1.88, -0.7, 2.7, 5.0], "r²SCAN+rVV10": [2.28, 2.28, -4.9, -0.8, 2.0], "optB88-vdW": [1.73, 1.73, 0.9, 4.0, 6.1], "RPBE": [0.68, 0.68, 12.1, 13.1, 13.1], "log10_prefactor": 19.2}, {"step": "SiCl* → Cl* + Si*", "times": "5/18", "rev-vdW-DF2": [-0.21, 0.41, 8.2, 9.0, 9.5], "r²SCAN+rVV10": [-0.24, 0.5, 7.3, 8.2, 8.8], "optB88-vdW": [-0.2, 0.36, 8.8, 9.5, 9.9], "RPBE": [-0.13, 0.58, 6.4, 7.5, 8.2], "bonds_at_the_saddle": "Si–Cl 2.14 Å", "log10_prefactor": 12.6}, {"step": "SiCl* + Cl* → SiCl2*", "times": "1/2", "rev-vdW-DF2": [0.03, 0.39, 8.5, 9.2, 9.7], "r²SCAN+rVV10": [0.03, 0.42, 8.1, 8.9, 9.5], "optB88-vdW": [-0.01, 0.36, 8.7, 9.4, 9.9], "RPBE": [0.24, 0.52, 7.1, 8.0, 8.7], "bonds_at_the_saddle": "Si–Cl 3.60 Å", "log10_prefactor": 12.6}, {"step": "3/5 Ir(s) + Si* → 1/5 Ir3Si5(s)", "times": "0.3704", "values": "as above"}, {"step": "4/5 Ir3Si5(s) → 3/5 Ir4Si5(s) + Si*", "times": "0.09259", "values": "as above"}]}, {"dose": "H2", "sum": "1/18 Ir4Si5(s) + 3/2 SiCl2* + 3/2 H2(g) → 2/9 IrSi(s) + 3 HCl(g) + 14/9 Si*", "steps": [{"step": "SiCl2* → SiCl* + Cl*", "times": "3/2", "rev-vdW-DF2": [-0.03, 0.36, 9.1, 9.8, 10.2], "r²SCAN+rVV10": [-0.03, 0.39, 8.7, 9.4, 10.0], "optB88-vdW": [0.01, 0.38, 8.9, 9.6, 10.1], "RPBE": [-0.24, 0.28, 9.9, 10.4, 10.8], "bonds_at_the_saddle": "Si–Cl 3.60 Å", "log10_prefactor": 12.9}, {"step": "H2(g) → H2*", "times": "3/2", "rev-vdW-DF2": [-0.06, 0.0, 5.8, 5.7, 5.7], "r²SCAN+rVV10": [-0.07, 0.0, 5.8, 5.7, 5.7], "optB88-vdW": [-0.07, 0.0, 5.8, 5.7, 5.7], "RPBE": [0.02, 0.02, 5.8, 5.7, 5.7]}, {"step": "Ir4Si5(s) → 4 IrSi(s) + Si*", "times": "1/18", "values": "as above"}, {"step": "SiCl* → Cl* + Si*", "times": "3/2", "values": "as above"}, {"step": "H2* → 2 H*", "times": "3/2", "rev-vdW-DF2": [-0.66, 0.42, 6.4, 7.2, 7.7], "r²SCAN+rVV10": [-0.99, 0.4, 6.6, 7.3, 7.8], "optB88-vdW": [-0.51, 0.43, 6.4, 7.1, 7.7], "RPBE": [-0.48, 0.53, 5.3, 6.2, 6.9], "bonds_at_the_saddle": "H–H 0.79 Å", "log10_prefactor": 10.9}, {"step": "Cl* + H* → HCl*", "times": "3", "rev-vdW-DF2": [1.39, 1.47, -1.6, 1.0, 2.8], "r²SCAN+rVV10": [1.67, 1.75, -4.6, -1.4, 0.7], "optB88-vdW": [1.33, 1.43, -1.2, 1.3, 3.1], "RPBE": [1.32, 1.55, -2.4, 0.3, 2.2], "bonds_at_the_saddle": "Cl–H 1.55 Å", "log10_prefactor": 13.9}, {"step": "HCl* → HCl(g)", "times": "3", "rev-vdW-DF2": [0.34, 0.34, 10.9, 11.4, 11.7], "r²SCAN+rVV10": [0.39, 0.39, 10.3, 10.9, 11.4], "optB88-vdW": [0.36, 0.36, 10.6, 11.2, 11.6], "RPBE": [0.0, 0.0, 13.0, 13.1, 13.1], "log10_prefactor": 14.4}]}]}, "competing_reactions": {"fastest_steps_of_each_reactant_and_ligand": {"IrCp(CO)2*": [{"step": "IrCp(CO)2* → Ir(CO)2* + (Cp)*", "values": "as above"}, {"step": "IrCp(CO)2* → IrCp(CO)* + CO*", "rev-vdW-DF2": [-0.2, 0.37, 10.7, 11.5, 12.0], "r²SCAN+rVV10": [0.07, 0.58, 8.3, 9.5, 10.4], "optB88-vdW": [-0.4, 0.0, 13.0, 13.1, 13.1], "RPBE": [-0.32, 0.0, 13.0, 13.1, 13.1], "bonds_at_the_saddle": "Ir–C 2.63 Å", "log10_prefactor": 14.7}, {"step": "IrCp(CO)2* → Ir(cyclo[CCHCHCHCH])(CO)2* + H*", "rev-vdW-DF2": [-0.31, 1.12, 4.7, 6.6, 8.0], "r²SCAN+rVV10": [-0.27, 1.37, 2.1, 4.5, 6.2], "optB88-vdW": [-0.41, 0.84, 7.7, 9.1, 10.1], "RPBE": [-0.57, 0.52, 11.1, 12.0, 12.5], "bonds_at_the_saddle": "C–H 1.45 Å", "log10_prefactor": 16.5}, {"step": "IrCp(CO)2* → IrCp(CO)2(g)", "rev-vdW-DF2": [2.42, 2.42, -5.2, -0.7, 2.5], "r²SCAN+rVV10": [3.06, 3.06, -11.9, -6.3, -2.3], "optB88-vdW": [2.03, 2.03, -1.0, 2.8, 5.4], "RPBE": [0.28, 0.28, 13.0, 13.1, 13.1], "log10_prefactor": 20.6}], "SiHCl3*": [{"step": "SiHCl3* → SiHCl3(g)", "rev-vdW-DF2": [0.47, 0.47, 11.3, 12.0, 12.5], "r²SCAN+rVV10": [0.54, 0.54, 10.6, 11.4, 12.0], "optB88-vdW": [0.55, 0.55, 10.5, 11.4, 12.0], "RPBE": [-0.25, 0.0, 13.0, 13.1, 13.1], "log10_prefactor": 16.2}, {"step": "SiHCl3* → SiCl3* + H*", "values": "as above"}, {"step": "SiHCl3* → SiHCl2* + Cl*", "note": "Its top isn't a converged saddle, but is held where a learned potential's was.", "rev-vdW-DF2": [-1.78, 0.12, 10.8, 11.0, 11.2], "r²SCAN+rVV10": [-2.07, 0.1, 11.0, 11.2, 11.3], "optB88-vdW": [-1.59, 0.15, 10.4, 10.7, 10.9], "RPBE": [-1.5, 0.17, 10.3, 10.6, 10.8], "log10_prefactor": 12.1}], "H2*": [{"step": "H2* → H2(g)", "rev-vdW-DF2": [0.06, 0.06, 11.8, 11.7, 11.6], "r²SCAN+rVV10": [0.07, 0.07, 11.6, 11.6, 11.5], "optB88-vdW": [0.07, 0.07, 11.7, 11.6, 11.6], "RPBE": [-0.02, 0.0, 12.6, 12.4, 12.2], "log10_prefactor": 12.2}, {"step": "H2* → 2 H*", "values": "as above"}], "(Cp)*": [{"step": "(Cp)* → cyclo[CCHCHCHCH]* + H*", "rev-vdW-DF2": [0.3, 0.99, 4.2, 5.8, 7.0], "r²SCAN+rVV10": [0.12, 1.14, 2.6, 4.5, 5.9], "optB88-vdW": [0.42, 1.01, 3.9, 5.6, 6.8], "RPBE": [0.39, 1.11, 2.9, 4.7, 6.1], "bonds_at_the_saddle": "C–H 1.54 Å", "log10_prefactor": 14.5}], "CO*": [{"step": "CO* → CO(g)", "values": "as above"}, {"step": "CO* → C* + O*", "rev-vdW-DF2": [1.82, 2.46, -13.0, -8.5, -5.4], "r²SCAN+rVV10": [1.65, 2.65, -15.1, -10.2, -6.8], "optB88-vdW": [1.86, 2.35, -11.9, -7.6, -4.6], "RPBE": [1.94, 2.48, -13.2, -8.7, -5.5], "bonds_at_the_saddle": "C–O 2.24 Å", "log10_prefactor": 13.1}]}, "the_precursor_alone": {"about": "One dose and purge of the precursor on the clean face at 400 °C, in rev-vdW-DF2's simulation.", "gases_given_off_less_taken_up_per_nm2": {"CO(g)": 21, "IrCp(CO)2(g)": -10, "CpH(g)": 4.6, "CH2CHCCH(g)": 1.8, "C2H2(g)": 0.65, "H2(g)": 0.044, "C2H4(g)": 0.0067}, "left_on_each_nm2": {"cyclo[CCHCHCHCH]*": 3.3, "C2*": 0.42, "CHCHCCH*": 0.3, "cyclo[CH(Si)CHCHCHCH]*": 0.22, "CHCHCHCCH*": 0.14, "Ir(cyclo[CCHCHCHCH])*": 0.056}, "one_of_its_routes": "1/2 IrSi(s) + IrCp(CO)2(g) → 1/2 Ir3Si(s) + 1/2 CpH(g) + 1/2 cyclo[CCHCHCHCH]* + 2 CO(g)", "steps": [{"step": "IrCp(CO)2(g) → IrCp(CO)2*", "values": "as above"}, {"step": "IrCp(CO)2* → Ir(CO)2* + (Cp)*", "values": "as above"}, {"step": "Ir(CO)2* → Ir(CO)* + CO*", "values": "as above"}, {"step": "Ir(CO)* + (Cp)* → IrCp(CO)*", "values": "as above"}, {"step": "IrCp(CO)* → Ir(Cp)* + CO*", "values": "as above"}, {"step": "Ir(Cp)* → Ir(cyclo[CCHCHCHCH])* + H*", "values": "as above"}, {"step": "Ir(cyclo[CCHCHCHCH])* → Ir* + cyclo[CCHCHCHCH]*", "values": "as above"}, {"step": "cyclo[CCHCHCHCH]* + H* → (Cp)*", "times": "1/2", "values": "as above"}, {"step": "(Cp)* + H* → CpH*", "times": "1/2", "values": "as above"}, {"step": "CpH* → CpH(g)", "times": "1/2", "values": "as above"}, {"step": "CO* → CO(g)", "times": "2", "values": "as above"}, {"step": "Ir* → Ir(s)", "values": "as above"}, {"step": "3/2 IrSi(s) → 1/2 Ir3Si(s) + Si*", "times": "1/3", "reaction_energy_eV": {"rev-vdW-DF2": 0.74, "r²SCAN+rVV10": 0.88, "optB88-vdW": 0.78, "RPBE": 0.75}}, {"step": "3 Ir(s) + Si* → Ir3Si(s)", "times": "1/3", "reaction_energy_eV": {"rev-vdW-DF2": -0.91, "r²SCAN+rVV10": -1.09, "optB88-vdW": -0.86, "RPBE": -0.95}}]}, "by_thermodynamics": {"about": "Each reactant's most favourable overall reaction by itself or with the film, whatever its rate, among the calculated solids and this network's gases, by rev-vdW-DF2's free energy at 300 °C.", "IrCp(CO)2": {"reaction": "2 IrSi(s) + IrCp(CO)2(g) → Ir3Si(s) + SiO2(s) + 23/4 C(s) + 5/4 CH4(g)", "electronic energy, and free energy at 200, 300 and 400 °C with each gas at 1 bar, in eV": {"rev-vdW-DF2": [-7.31, -6.77, -6.66, -6.54], "r²SCAN+rVV10": [-7.84, -7.29, -7.19, -7.07], "optB88-vdW": [-7.55, -7.01, -6.9, -6.78], "RPBE": [-5.24, -4.69, -4.59, -4.47]}, "agreement": "The functionals agree on the sign at 300 °C, where they differ by up to 2.60 eV, or 41% of its mean size."}, "SiHCl3": {"reaction": "IrSi(s) + SiHCl3(g) → 1/4 Ir4Si5(s) + 3/4 SiCl4(g) + 1/2 H2(g)", "electronic energy, and free energy at 200, 300 and 400 °C with each gas at 1 bar, in eV": {"rev-vdW-DF2": [-0.13, -0.17, -0.18, -0.18], "r²SCAN+rVV10": [-0.14, -0.19, -0.2, -0.2], "optB88-vdW": [-0.1, -0.14, -0.15, -0.16], "RPBE": [-0.05, -0.1, -0.1, -0.11]}, "agreement": "The functionals agree on the sign at 300 °C, where they differ by up to 0.10 eV, or 63% of its mean size."}, "H2": "none"}, "decomposition_in_the_gas": {"method": "Single points in Gaussian bases in our DFT code, on PBE0-D3(BJ) structures, for the single steps that a search with the learned potential OrbMol-v2 found likeliest. Saddles have transition-state theory's rates, and bonds that break without one a ceiling, from rejoining at every collision. The rates are for 10 Pa of the vapour in 100 Pa of N2, and are forward ones alone, so less is lost where the products rejoin. Surfaces, chains and routes of several steps aren't counted, and can be far faster. Against 5 measured rates of silanes' and aluminium alkyls' eliminations at high pressure, the rates were off by a mean factor of 18.1 in ωB97M-V, 19.8 in PBE0-D3(BJ) and 86.0 in r²SCAN-D4. As free-energy barriers, in ωB97M-V, 8 differences between them of over 0.2 eV (0.68 on average) were 29% off, and 100% had the right sign. So ωB97M-V missed our pass mark (tenfold, with differences under 50% off and 85% right in sign). No transition metal's rate was checked, nor the slowing at low pressure. These rates aren't in the simulation.", "IrCp(CO)2": {"fastest_at_400_°C": "IrCp(CO)2 → IrCp(CO) + CO", "doubts": ["Some of these results are doubtful; see the notes after them."], "log10 of a ceiling on the calculated channels' forward rate per second at 200, 300 and 400 °C": {"ωB97M-V": [-11.3, -6.1, -2.4], "PBE0-D3(BJ)": [-14.3, -8.5, -4.5], "r²SCAN-D4": [-14.4, -8.6, -4.6], "ωB97M(2)": [-14.0, -8.3, -4.4], "CCSD(T)": [-12.7, -7.2, -3.4]}, "notes_on_the_results": {"doubts": ["The fastest channel, IrCp(CO)2 → IrCp(CO) + CO, needs a change of spin, so its real rate may be lower by many powers of ten."]}}, "SiHCl3": {"fastest_at_400_°C": "SiHCl3 → SiCl2 + HCl", "log10 of the calculated channels' forward rate per second at 200, 300 and 400 °C": {"ωB97M-V": [-18.0, -12.5, -8.6], "PBE0-D3(BJ)": [-16.2, -11.0, -7.4], "r²SCAN-D4": [-15.6, -10.5, -7.0], "ωB97M(2)": [-18.8, -13.1, -9.2], "CCSD(T)": [-18.4, -12.8, -8.9]}}, "H2": {"fastest_at_400_°C": "H2 → 2 H", "log10 of a ceiling on the calculated channels' forward rate per second at 200, 300 and 400 °C": {"ωB97M-V": [-39.8, -31.6, -25.8], "PBE0-D3(BJ)": [-38.0, -30.1, -24.5], "r²SCAN-D4": [-39.4, -31.3, -25.6], "ωB97M(2)": [-39.8, -31.6, -25.8], "CCSD(T)": [-40.2, -31.9, -26.1]}}}}, "simulated_growth": {"about": "Simulated every 25 °C. Growth is the metal's atoms a nm² in the last cycle, and counts from 0.15. It's unlimited, as in chemical vapour deposition, if it's over 30 or if a dose of the precursor by itself still deposits over a quarter as much after 200 to 1,900 s of it, on the shared steps, which lack any traps or routes that this cycle's add. That deposit may then still be changing, by tenfold or more. What one reactant deposits otherwise is named at about that share, and etching is a net loss of the metal. Such rates assume an endless supply of gas. Self-limited growth needn't be saturated, since the cycle may clear the residues that stop a reactant by itself. A window is where growth is self-limited, the metal's share of the deposit is within 9 at.% of the film's, the precursor doesn't go on depositing with its residues, and no foreign solid is named. One is named only if it's favoured at the end of every dose (in unlimited growth, of the precursor's), among the elements and the incomplete set of compounds, nearly all binary, that were calculated. The face also has to hold over one atom a nm² of each of its foreign elements, even if only in whole ligands, so a solid may be favoured within a window too. Of several, the one that gains most for each of its atoms is named, though another may be more stable. Wherever growth passed those tests as self-limited, up to five cycles were also run with the precursor's dose 100 times as long, and likewise with that of any co-reactant with Al or Zn. The precursor's part of a deposit is its metal, and that co-reactant's is all the rest. Unless that part was then under 4.5 atoms a nm², or under 7.5 times the usual growth, whole runs followed with the dose 10 and 100 times as long, and one that swings gives its mean. A rise from one length to the next is steep if each usual dose's length adds over 0.15 atoms a nm², and over a quarter of the usual growth. Growth doesn't count as self-limited where that part passes 45 atoms a nm² (80 for the precursor on a metal, with a co-reactant of Si or B, or with one of Al or Zn where the precursor alone deposits under 0.15) with or after a steep rise, even if it then levels off. Where the hundredfold dose gave under 45, but over 13.5 and over 22.5 times the usual growth, a dose 1,000 times as long was run too, which counts only if its own rise is steep. All those runs start from the clean face, which a longer dose can poison sooner, so a rise can be missed. The amounts are given up to 400 °C, and not for the further runs. All four functionals put every checked deposition from a halide, a carbonyl or RuO4 too far uphill, by about half of its enthalpy's mean size, so a lack of growth, or etching, may be false even where they agree.", "doubt": "At 275 °C in rev-vdW-DF2 the deposit's ratio of Si to Ir is over an eighth off 1, so some or all of it is another silicide or the metal, though it counts as IrSi. Any metal from the precursor by itself grows at this compound face's rates, though it would soon cover the face, so such growth may be false. As the precursor lands, a ligand already lets go of much of its hold on the metal, so its binding includes that, and its first barriers aren't those of the whole molecule. Whether a search finds such a form is partly chance, and can make similar precursors' binding differ by over 2 eV. The precursor's carbon has no sink in the model's main runs, so any that stays shuts the face, and limits the growth by assumption. A lack of deposition by the precursor alone, or a window's upper end, is therefore no sign that it's stable. In the other limit, if its carbon can also become graphite with no barrier, which may be too easy, the precursor alone first goes on depositing at 350 °C in rev-vdW-DF2. Only bare C atoms and chains become graphite, so any other fragments can jam the face, and delay that by over 100 K. Whether rev-vdW-DF2 has a window rests on which adsorbates are assumed to crowd each other.", "rev-vdW-DF2": {"outcomes": {"50 to 250 °C": "no growth of IrSi", "275 °C": "self-limited growth", "300 to 375 °C": "self-limited growth, off the film's composition, with solid C favoured", "400 to 425 °C": "self-limited growth, off the film's composition", "450 °C": "growth, off the film's composition; the deposit rises steeply with a longer dose of IrCp(CO)2, to several layers", "475 to 650 °C": "unlimited growth, off the film's composition, with solid C favoured"}, "°C": [100, 150, 200, 250, 300, 350, 400], "Ir in a cycle": [0, 0, 0, 0.046, 3.2, 6.3, 8.7], "Si in a cycle": [0, 0, 0.0088, 0.063, 1.7, 1.9, 1.8], "Ir from the precursor alone, with no sink for its carbon": [0, 0, 0.0075, 0.026, 0.0083, 0.082, 0.6], "Ir from the precursor alone, if its residues can form solids, and its carbon graphite, with no barrier": [0, 0, 0.0075, 0.026, 0.01, 0.3, 3.9], "atoms a nm² in a cycle with longer doses of IrCp(CO)2": {"275 °C": {"times as long": [1, 10, 100], "Ir": [0.55, 1.4, 8.6], "Si": [1.1, 0.9]}, "400 °C": {"times as long": [1, 10, 100], "Ir": [8.7, 17, 70], "Si": [1.8, 1.8, 1.6]}}, "still_changing_in_the_last_cycle": "200 °C", "C left in broken ligands by its first dose": [11, 11, 10, 9.1, 7.4, 18, 21], "at_250_°C_where_the_cycles_give_no_growth": {"left_on_each_nm2": {"Ir(Cp)*": 3.0, "SiCl2*": 1.1, "cyclo[CH(SiCl2)CHCHCHCH]*": 0.97, "cyclo[CH(SiCl)CHCHCHCH]*": 0.5}, "most_limiting_step": "Ir(cyclo[CCHCHCHCH])* → Ir* + cyclo[CCHCHCHCH]*, in the dose and purge of SiHCl3. Its barrier on the bare face is 1.57 eV. Made ten times faster both ways, it raises the growth a few cycles later from 0.046 to 0.41, the most of 17 tried that pile up no residue. Over the last 20 of 200 more cycles the mean growth is 0.39 with that haste, and 0.046 without. It makes a bare adatom, which real growth may not need."}}, "r²SCAN+rVV10": {"outcomes": {"50 to 325 °C": "no growth of IrSi", "350 °C": "self-limited growth, off the film's composition", "375 °C": "self-limited growth", "400 to 500 °C": "self-limited growth, off the film's composition", "525 °C": "growth, off the film's composition; the deposit rises steeply with a longer dose of IrCp(CO)2, to several layers", "550 to 650 °C": "unlimited growth, off the film's composition, with solid C favoured"}, "°C": [100, 150, 200, 250, 300, 350, 400], "Ir in a cycle": [0, 0, 0, 0, 0, 0.15, 4.2], "Si in a cycle": [0, 0, 0, 0.014, 0, 0.24, 2.4], "Ir from the precursor alone, with no sink for its carbon": [0, 0, 0, 0.0099, 0.0091, 0.015, 0.0093], "Ir from the precursor alone, if its residues can form solids, and its carbon graphite, with no barrier": [0, 0, 0, 0.0099, 0.0091, 0.025, 0.44], "atoms a nm² in a cycle with longer doses of IrCp(CO)2": {"350 °C": {"times as long": [1, 10, 100], "Ir": [0.15, 0.78, 8.4], "Si": [0.24, 0.9, 1.3]}}, "still_changing_in_the_last_cycle": "250 to 275 °C", "C left in broken ligands by its first dose": [6.9, 7.6, 8.4, 9.2, 6.8, 4.7, 8.8], "at_325_°C_where_the_cycles_give_no_growth": {"left_on_each_nm2": {"SiCl2*": 3.5, "Ir(Cp)*": 3.2, "H*": 0.73, "SiCl*": 0.49}, "most_limiting_step": "Ir(CO)* → Ir* + CO*, in the dose and purge of IrCp(CO)2. Its barrier on the bare face is 1.62 eV. Made ten times faster both ways, it raises the growth a few cycles later from 0.013 to 0.021, the most of 17 tried that pile up no residue. Over the last 20 of 200 more cycles the mean growth is 0.022 with that haste, and 0.013 without. It makes a bare adatom, which real growth may not need."}}, "optB88-vdW": {"outcomes": {"50 to 225 °C": "no growth of IrSi", "250 °C": "self-limited growth, off the film's composition", "275 to 325 °C": "self-limited growth, off the film's composition, with solid C favoured", "350 °C": "self-limited growth, off the film's composition", "375 to 400 °C": "self-limited growth, off the film's composition, with solid C favoured", "425 °C": "self-limited growth, off the film's composition", "450 to 475 °C": "growth, off the film's composition; the deposit rises steeply with a longer dose of IrCp(CO)2, to several layers", "500 to 650 °C": "unlimited growth, off the film's composition, with solid C favoured"}, "°C": [100, 150, 200, 250, 300, 350, 400], "Ir in a cycle": [0, 0, 0, 0.67, 3.4, 7.3, 8.8], "Si in a cycle": [0, 0, 0.011, 0.21, 0.92, 1.5, 1.7], "Ir from the precursor alone, with no sink for its carbon": [0, 0, 0.011, 0.015, 0, 0.029], "Ir from the precursor alone, if its residues can form solids, and its carbon graphite, with no barrier": [0, 0, 0.011, 0.015, 0.005, 0.26, 2.2], "atoms a nm² in a cycle with longer doses of IrCp(CO)2": {"250 °C": {"times as long": [1, 10, 100], "Ir": [0.67, 1.3, 5.7], "Si": [0.21, 0.19, 0.18]}}, "C left in broken ligands by its first dose": [13, 13, 8.4, 2.8, 7.9, 19, 18], "at_225_°C_where_the_cycles_give_no_growth": {"left_on_each_nm2": {"Ir(Cp)*": 3.1, "cyclo[CH(SiCl2)CHCHCHCH]*": 1.4, "SiCl2*": 0.97, "Cl*": 0.38}, "most_limiting_step": "Ir(cyclo[CCHCHCHCH])* → Ir* + cyclo[CCHCHCHCH]*, in the dose and purge of SiHCl3. Its barrier on the bare face is 1.45 eV. Made ten times faster both ways, it raises the growth a few cycles later from 0.052 to 0.2, the most of 18 tried that pile up no residue. Over the last 20 of 200 more cycles the mean growth is 0.2 with that haste, and 0.052 without. It makes a bare adatom, which real growth may not need."}}, "RPBE": {"outcomes": {"50 to 300 °C": "no growth of IrSi", "325 to 375 °C": "no growth of IrSi, with solid C favoured", "400 to 425 °C": "unlimited growth, with solid C favoured", "450 to 650 °C": "unlimited growth"}, "°C": [100, 150, 200, 250, 300, 350, 400], "Ir in a cycle": [0, 0, 0, 0, 0, 0.02, 0.23], "Si in a cycle": [0, 0, 0, 0, 0.0092, 0.028, 0.23], "Ir from the precursor alone, with no sink for its carbon": [0, 0, 0, 0, 0, 0.018, 0.069], "Ir from the precursor alone, if its residues can form solids, and its carbon graphite, with no barrier": [0, 0, 0, 0, 0, 0.014, 0.045], "C left in broken ligands by its first dose": [1.3, 1.0, 0.59, 0.095, 0.054, 0.15, 0.35], "at_375_°C_where_the_cycles_give_no_growth": {"left_on_each_nm2": {"Si*": 2.3, "Ir(Cp)*": 0.56, "Cl*": 0.17}, "most_limiting_step": "Ir(cyclo[CCHCHCHCH])* → Ir* + cyclo[CCHCHCHCH]*, in the dose and purge of IrCp(CO)2. Its barrier on the bare face is 1.66 eV. Made ten times faster both ways, it raises the growth a few cycles later from 0.099 to 0.19, the most of 27 tried that pile up no residue. Over the last 20 of 200 more cycles the mean growth is 0.19 with that haste, and 0.099 without. It makes a bare adatom, which real growth may not need."}}, "rev-vdW-DF2, if every adsorbate crowds every other": {"50 to 75 °C": "no growth of IrSi", "100 °C": "no growth of IrSi, with solid C favoured", "125 °C": "no growth of IrSi", "150 to 175 °C": "no growth of IrSi, with solid C favoured", "200 to 250 °C": "no growth of IrSi", "275 °C": "no growth of IrSi, with solid C favoured", "300 to 375 °C": "self-limited growth, off the film's composition, with solid C favoured", "400 to 425 °C": "self-limited growth, off the film's composition", "450 to 475 °C": "growth, off the film's composition; the deposit rises steeply with a longer dose of IrCp(CO)2, to several layers", "500 to 650 °C": "unlimited growth, off the film's composition, with solid C favoured"}, "rev-vdW-DF2, if a metal atom can join or leave the film with one halogen, as at a kink": {"50 to 250 °C": "no growth of IrSi", "275 °C": "self-limited growth", "300 to 375 °C": "self-limited growth, off the film's composition, with solid C favoured", "400 to 425 °C": "self-limited growth, off the film's composition", "450 °C": "growth, off the film's composition; the deposit rises steeply with a longer dose of IrCp(CO)2, to several layers", "475 to 650 °C": "unlimited growth, off the film's composition, with solid C favoured"}}, "one_simulated_cycle": {"about": "Cycle 94 of rev-vdW-DF2's simulation at 275 °C, on each nm². Only the largest amounts are given.", "doses": [{"dose": "IrCp(CO)2", "gases_given_off_less_taken_up": {"CO(g)": 1.1, "IrCp(CO)2(g)": -0.55, "H2(g)": 0.11, "HCl(g)": 0.008}, "left_after_its_purge": {"Ir(Cp)*": 2.5, "cyclo[CH(SiCl)CHCHCHCH]*": 1.4, "Ir(cyclo[CCHCHCHCH])*": 0.51, "Cl*": 0.39, "cyclo[CH(Si)CHCHCHCH]*": 0.38, "Si*": 0.34}, "change_in_solids": {"IrSi(s)": 0.24}}, {"dose": "SiHCl3", "gases_given_off_less_taken_up": {"SiHCl3(g)": -0.73, "CpH(g)": 0.44, "H2(g)": 0.27, "SiCl2(g)": 0.099, "CO(g)": 0.054, "HCl(g)": 0.023}, "left_after_its_purge": {"Ir(Cp)*": 2.1, "cyclo[CH(SiCl2)CHCHCHCH]*": 1.6, "Ir(cyclo[CCHCHCHCH])*": 0.75, "SiCl2*": 0.49, "cyclo[CH(SiCl)CHCHCHCH]*": 0.24}, "change_in_solids": {"IrSi(s)": -1.4, "Ir4Si5(s)": 0.3, "Ir3Si4(s)": 0.13, "Ir3Si5(s)": 0.041}}, {"dose": "H2", "gases_given_off_less_taken_up": {"HCl(g)": 2.0, "H2(g)": -1.3, "CpH(g)": 0.11}, "left_after_its_purge": {"Ir(Cp)*": 2.5, "cyclo[CH(SiCl)CHCHCHCH]*": 1.2, "Si*": 0.66, "Cl*": 0.61, "cyclo[CH(Si)CHCHCHCH]*": 0.41, "Ir(cyclo[CCHCHCHCH])*": 0.32}, "change_in_solids": {"IrSi(s)": 1.4, "Ir4Si5(s)": -0.25, "Ir3Si4(s)": -0.11, "Ir3Si5(s)": -0.034}}]}, "simulated_window_up_to_400_°C": {"rev-vdW-DF2": "275 °C", "r²SCAN+rVV10": "375 °C", "optB88-vdW": "none", "RPBE": "none", "agreement": "The functionals disagree on whether there is one.", "rev-vdW-DF2, if every adsorbate crowds every other": "none", "rev-vdW-DF2, if a metal atom can join or leave the film with one halogen, as at a kink": "275 °C", "what the precursor's own deposition leaves of each window if its carbon can also become graphite with no barrier": {"rev-vdW-DF2": "275 °C", "r²SCAN+rVV10": "375 °C"}, "caveat": "Within rev-vdW-DF2's window, a long dose of the precursor by itself favours solid C. It might go on decomposing on that solid, which the model can't show, so a real window may end far lower.", "solids_within_a_cycle": "At 275 °C rev-vdW-DF2 favours solid C after IrCp(CO)2, by 0.96 eV an atom; and C after SiHCl3, by 1.17 eV an atom. The model keeps such atoms on top, for another dose to remove, so a real film may be less pure, or that solid.", "self-limited growth, without the window's other conditions": {"rev-vdW-DF2": "275 to 400 °C", "r²SCAN+rVV10": "350 to 400 °C", "optB88-vdW": "250 to 400 °C", "RPBE": "none"}}}